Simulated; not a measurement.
{"formula": "Cs3LiTi7O16", "space_group": "P1", "property": "spin–orbit splittings at the band edges", "method": {"name": "r²SCAN with spin–orbit coupling", "program": "dft", "known_error": "In our tests on 11 semiconductors with no atom heavier than tellurium, r²SCAN's split-off energies were typically 5% under the measured ones (in Carrier and Wei, arXiv:cond-mat/0403409), while its gaps are usually too narrow, and its spin splittings have had only one test against measurement (Sakano et al., arXiv:1205.3005)."}, "notes": ["The bands, and so the gap, were made self-consistent with spin–orbit coupling, with no atom moved.", "Coordinates of k are in the reciprocal axes of the conventional cell.", "The remaining notes are on the crystal's structure and ground state.", "In a wide-gap oxide of Ti, V, Nb, Ta, Mo or W, the gap in r²SCAN is typically 0 to 15% below the measured edge of absorption, by our tests."], "caution": "The crystal's structure or ground state is in some doubt; see the notes after the results.", "structure": {"cell": {"a": 7.06, "b": 7.089, "c": 8.819, "alpha": 103.73, "beta": 89.93, "gamma": 114.7}, "sites": [["Cs", "1a", 0, 0, 0], ["Cs", "1a", 0.311, 0.6888, 1.0077], ["Cs", "1a", 0.6946, 0.318, 1.0157], ["Li", "1a", 0.0445, 0.6405, 0.3747], ["Ti", "1a", -0.0431, 0.3567, 0.6179], ["Ti", "1a", 0.2035, 0.0981, 0.6194], ["Ti", "1a", 0.285, 0.3971, 0.3735], ["Ti", "1a", 0.449, 0.8498, 0.6183], ["Ti", "1a", 0.5464, 0.145, 0.3906], ["Ti", "1a", 0.7107, 0.6037, 0.6191], ["Ti", "1a", 0.803, 0.8811, 0.3741], ["O", "1a", 0.0545, 0.1639, 0.4429], ["O", "1a", 0.1521, 0.4391, 0.2325], ["O", "1a", 0.0967, 0.272, 0.752], ["O", "1a", 0.2063, 0.5736, 0.5653], ["O", "1a", 0.3134, 0.9241, 0.4522], ["O", "1a", 0.3347, 1.0096, 0.7559], ["O", "1a", 0.3989, 0.2137, 0.2563], ["O", "1a", 0.4502, 0.3349, 0.5756], ["O", "1a", 0.5532, 0.6628, 0.4389], ["O", "1a", 0.6023, 0.7772, 0.7509], ["O", "1a", 0.6567, 0.9834, 0.2566], ["O", "1a", 0.6967, 0.0887, 0.5751], ["O", "1a", 0.7976, 0.4111, 0.4523], ["O", "1a", 0.8911, 0.7357, 0.233], ["O", "1a", 0.8667, 0.5418, 0.7556], ["O", "1a", 0.9388, 0.8413, 0.565]], "relaxed_in": "r²SCAN", "starting_structure": "a guess, made by putting other elements into another crystal's structure, and relaxing or resizing it with learned potentials"}, "values": {"r²SCAN_gap_without_the_coupling_eV": 3.36, "r²SCAN_gap_with_the_coupling_eV": 3.35, "valence_top_at": "zone-boundary point k = (0, 0, 0.5)", "conduction_bottom_at": "near k = (0.23, 0.23, −0.6)", "valence_spin_splitting_meV": 0, "valence_spin_splitting_coefficient_α_eV_Å": "under 0.05", "conduction_spin_splitting_meV": 18}, "ground_state": {"method": "r²SCAN", "program": "dft", "energy_above_hull_meV_per_atom": 0, "magnetic_order": "none"}, "notes_on_the_results": {"notes": ["Without the coupling, neither edge is a threefold level that lies clear of the other bands, so no split-off energy is given.", "Spins at the valence edge: the band's two branches lie within 1 meV of each other. Near the zone-boundary point k = (0, 0, 0.5) they have no splitting that is linear in k, or one with a coefficient under 0.05 eV Å. The fit gives about 0.005, which is too small to be resolved here.", "Spins at the conduction edge: the band's two branches lie 18 meV apart, with their spins along [1 −1 0]. The edge is a valley away from the k-points at which time reversal makes them meet, so it has no linear coefficient.", "The remaining notes are on the crystal's structure and ground state.", "The crystal's relaxation moved far from the starting structure."]}, "run_times": {"this_property": ["r²SCAN+SOC single point with band energies (27 atoms, 24 k-points, with a search for the band edges over many further k-points): 3.8 min on 16 vCPUs (Intel Xeon)."]}}